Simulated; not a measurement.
{"formula": "ScIn4", "space_group": "I4/m", "property": "orbital make-up of the electronic states", "method": {"name": "r²SCAN, with Löwdin's projections of the states", "program": "our DFT code", "known_error": "In our tests on 61 crystals, our DFT code and VASP agreed within 0.05 eV on a centre and 1 point on a share nine times in ten, but another choice of orbitals often changes a share by 10 to 60% of itself, and typically moves a centre by 0.1 eV, or by 0.3 for an early metal's d and 0.7 for a metal's p."}, "notes": ["Our DFT code projects the states on free atoms' orbitals, made orthogonal by Löwdin's method, and our own script averages over energy, so counts and shares are approximate.", "A shell's centre is the mean energy of the middle 80% of its filled states, over all its element's atoms, and its marks are the means around their 10% and 90% points. Its count includes its share of the bonds, so a formally empty shell has one too.", "Energies are from the Fermi level, and states are counted down to −17 eV. A shell may have gaps between its marks, so its centre is a mean and needn't be a level. Weight in a distant band can pull a mark far out, and the centre too.", "Densities of states are of both spins, and are converged to about 5%, except beside narrow peaks and in dips. Those at the Fermi level are averaged over about 0.1 eV, so beside a steep edge they take in its tail.", "The rest of the states lies in shells that aren't named, such as most elements' outer s, or in no orbital, as between the atoms. Most metals' empty p shells aren't projected on, so their neighbours' counts and shares take in part of that weight.", "The d shell of Sc is wide enough to take in part of the neighbours' states, so its weight in the filled states and at the Fermi level can be too high.", "These states are calculated without spin–orbit coupling, which would split In 5p."], "caution": "The crystal's structure or ground state is in some doubt; see the notes after the results.", "structure": {"cell": {"a": 7.473, "c": 4.276}, "sites": [["Sc", "2a", 0, 0, 0], ["In", "8h", 0.2016, 0.3938, 0]], "relaxed_in": "r²SCAN", "starting_structure": "a calculated one from the Alexandria database"}, "values": {"filled_shells": {"Sc 3d": {"electrons_per_atom": 1.9, "centre_eV": -1.49, "lower_mark_eV": -5.0, "upper_mark_eV": -0.2}, "In 5s": {"electrons_per_atom": 1.2, "centre_eV": -5.11, "lower_mark_eV": -8.7, "upper_mark_eV": -1.3}, "In 5p": {"electrons_per_atom": 2.0, "centre_eV": -3.41, "lower_mark_eV": -7.7, "upper_mark_eV": -0.6}}, "states_at_the_fermi_level_per_eV_per_atom": 0.71, "mean_states_per_eV_per_atom_in_ranges_from_the_fermi_level": {"−1.5 to 0 eV": 0.51, "−0.3 to 0 eV": 0.59, "0 to 0.3 eV": 0.75, "0 to 1.5 eV": 0.64}, "shares_at_the_fermi_level_percent": {"In 5p": 42, "Sc 3d": 41, "In 5s": 13, "the rest": 4}, "states_at_the_fermi_level_per_eV_per_atom_of_its_element": {"Sc 3d": 1.47, "In 5s": 0.12, "In 5p": 0.38}}, "ground_state": {"method": "r²SCAN", "program": "our DFT code", "energy_above_hull_meV_per_atom": 113, "magnetic_order": "none"}, "notes_on_the_results": {"notes": ["Within 1.5 eV of the Fermi level the density of states, per eV and atom and averaged over about 0.1 eV, is highest (0.78) at +0.30 eV. Within 1.5 eV of the Fermi level it is lowest (0.44) at −0.65 eV.", "The remaining notes are on the crystal's structure and ground state.", "The crystal lies 113 meV per atom above another structure of this formula, one from our own calculations in space group Im-3m."]}, "run_times": {"this_property": ["Our DFT code, r²SCAN single point with density of states (5 atoms, 10×10×10 k-mesh, 18×18×18 k-mesh for the density of states): 26 s on 16 vCPUs (Intel Xeon)."]}}